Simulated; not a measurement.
{"series": "Substitutional Ga at the Lomer edge dislocation in diamond-cubic elements", "what_changes": "the host", "about": "These values are gathered from the members' own records, and the series may have further members that aren't given here. A pair of members is compared in the methods that have both. The methods disagree on it if two put it in opposite orders, each by more than any stated margin, and it's otherwise too close to tell if one is within that margin. Signs are counted likewise. A percentage is null where the mean size is within the margin. Agreement between methods doesn't show that they're right.", "quantities": [{"quantity": "the binding energy at the best place found, with the Fermi level at mid-gap unless a note says otherwise, in eV (positive for attraction)", "methods_and_checks": ["Plane-wave PAW DFT, on periodic arrays of dislocations 1 to 4 nm apart. r²SCAN relaxed the structures, and the other methods are single points. This kind of calculation missed its small check against measurements. In Si, r²SCAN binds neutral O 44% and neutral B 90% more strongly than measured, and neutral Au 53% more weakly, though measurements average over sites. A weaker check of sites, mostly against images of nitride alloys, passed with 9 of 10: in eight cases in GaN, AlN and diamond (four from one experiment) r²SCAN puts the solute on the observed side of the core, as its size alone would, and in GaN it picks the dislocation that gathers more Al, but not the one that gathers more Mg. Binding energies in other hosts, and the charge levels, are unchecked."], "members": [{"member": "Si", "note": "Its charge is −1 at the core and −1 in the perfect crystal. Its record lists doubts.", "r²SCAN": 0.76, "HSE06": 0.84, "dielectric-dependent r²SCAN hybrid": 0.79}, {"member": "Ge", "note": "Its charge is −1 at the core and −1 in the perfect crystal. Its Fermi level is 12% of the way up the gap. In r²SCAN the clean cell would itself take up charge at that Fermi level, so the neutral line isn't the true reference there. Its record lists other doubts.", "r²SCAN": 0.46, "HSE06": 0.53, "dielectric-dependent r²SCAN hybrid": 0.49}], "agreement": {"margin": 0.03, "all methods": {"on_each_member's_sign": {"agree": 2, "disagree": 0}, "on_each_pair's_order": {"agree": 1, "disagree": 0}}, "HSE06 against r²SCAN": {"on_each_member's_sign": {"agree": 2, "disagree": 0}, "on_each_pair's_order": {"agree": 1, "disagree": 0}, "mean_difference": 0.075, "mean_absolute_difference_as_percent_of_the_mean_size": 12.3, "mean_absolute_difference_in_changes_between_members_as_percent_of_their_mean_size": 3.3}, "dielectric-dependent r²SCAN hybrid against r²SCAN": {"on_each_member's_sign": {"agree": 2, "disagree": 0}, "on_each_pair's_order": {"agree": 1, "disagree": 0}, "mean_difference": 0.03, "mean_absolute_difference_as_percent_of_the_mean_size": 4.9, "mean_absolute_difference_in_changes_between_members_as_percent_of_their_mean_size": 0.0}}}]}